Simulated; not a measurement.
{"formula": "SiC", "space_group": "F-43m", "property": "a first look at the mean thermal expansion and, from orthorhombic up, each axis's", "method": {"name": "quasi-harmonic phonons in a learned potential, starting from the crystal as relaxed in r²SCAN", "program": "the learned potential PET-OMat", "settings": {"potential": "PET-OMat"}, "run_in": "PET-OMat", "by_quantity": ["bulk modulus: PET-OMat, Reuss's bound at 300 K, on a structure that the potential relaxed and DFT didn't", "Grüneisen parameter, linear thermal expansion: PET-OMat, quasi-harmonic to first order, on a structure that the potential relaxed and DFT didn't, at 300 K", "heat capacity: PET-OMat, quasi-harmonic to first order, at constant pressure, on a structure that the potential relaxed and DFT didn't, at 300 K", "mean linear thermal expansion: PET-OMat, quasi-harmonic to first order, on a structure that the potential relaxed and DFT didn't"], "in_general": "The potential, not DFT, relaxes the crystal, whose phonons are calculated with it pulled and pushed. Grüneisen's relation gives the expansion, at the volume of 0 K. A potential's phonons can change erratically with strain. Which axis expands most is often wrong. The potential gives the forces and stresses. Our own scripts relax the crystal and take its compliance and force constants by finite differences, phonopy interpolates those, and the scripts sum over the modes.", "caveats": ["This first-order formula was chosen here over the full quasi-harmonic one because it matched measured expansions better, and this crystal may have been among those compared."]}, "notes": ["Thermal expansion, quasi-harmonic to first order, in the learned potential PET-OMat, which learned PBE. The potential itself relaxed the crystal, to 10.48 Å³ per atom, and every value here is for that structure, which DFT didn't relax. The phonons are on a dense mesh, with the crystal pulled and pushed a little. It leaves out electrons, spins, defects, melting and other changes of phase, and any anharmonicity beyond the modes' shift with strain."], "values": {"mean_linear_thermal_expansion_at_300_K_by_a_learned_potential_in_10⁻⁶/K": 3.0, "mean_linear_thermal_expansion_from_300_to_1000_K_by_a_learned_potential_in_10⁻⁶/K": 5.1, "mean_Grüneisen_parameter_at_300_K_by_a_learned_potential": 0.84, "thermal_pressure_coefficient_at_300_K_by_a_learned_potential_in_MPa/K": 1.84, "Reuss_bulk_modulus_at_300_K_by_a_learned_potential_in_GPa": "202.6 (and 211.9 at 0 K without vibrations)", "heat_capacity_at_constant_pressure_at_300_K_by_a_learned_potential_in_J/(K·mol_of_atoms)": 13.9, "thermal_expansion_along_a_at_300_K_by_a_learned_potential_in_10⁻⁶/K": 3.0, "thermal_expansion_along_b_at_300_K_by_a_learned_potential_in_10⁻⁶/K": 3.0, "thermal_expansion_along_c_at_300_K_by_a_learned_potential_in_10⁻⁶/K": 3.0}, "structure": {"cell": {"a": 4.356}, "sites": [["Si", "4a", 0, 0, 0], ["C", "4c", 0.25, 0.25, 0.25]], "relaxed_in": "r²SCAN", "starting_structure": "a measured one from the Crystallography Open Database"}, "notes_on_the_results": {"notes": ["At 300 K the mean linear coefficient is 3.0 × 10⁻⁶/K. The mean coefficient is 0.3 at 100 K, 1.5 at 200 K, 4.1 at 400 K, 4.8 at 500 K, 5.5 at 700 K, 6.0 at 1000 K and 6.2 at 1300 K, and averages 5.1 from 300 to 1000 K. The modes and the stiffness are kept as at 0 K, so a real crystal's coefficient usually rises further when hot.", "At 300 K the coefficient is the mean Grüneisen parameter, 0.84, times the heat capacity, 2.18 J/(K cm³), over three times the bulk modulus, 203.5 GPa by Reuss's bound, all at the volume that zero-point motion gives at 0 K. The first two multiply to the thermal pressure coefficient, by which the pressure rises at fixed volume: 1.84 MPa/K.", "The lowest third of the modes, at 314 cm⁻¹ on average and with 80% of their kinetic energy on Si, have a Grüneisen parameter of 0.44, and add 0.8 × 10⁻⁶/K to the mean coefficient. For the middle third (622 cm⁻¹, 53% on Si) those are 1.17 and 1.3, and for the highest (798 cm⁻¹, 83% on C) 1.36 and 1.0.", "Zero-point motion changes the static crystal's volume by +0.92%, and warming to 300 K by a further +0.10%. That takes the bulk modulus from the static crystal's 211.9 GPa to 202.6. The heat capacity at 300 K is 13.9 J/(K·mol of atoms) at constant volume, and 13.9 at constant pressure."]}, "run_times": {"this_calculation": ["The learned potential PET-OMat, relaxation (2 atoms): 11 s on 4 vCPUs (AMD EPYC).", "The learned potential PET-OMat, relaxation, and quasi-harmonic phonons in supercells (2-atom unit cell): 33 s on 4 vCPUs (AMD EPYC).", "Together these used 2.9 vCPU-minutes."]}}